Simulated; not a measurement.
{"formula": "Tl2BaSe2", "space_group": "R-3m", "property": "refractive index and optical absorption", "method": {"name": "r²SCAN+rVV10 by independent particles, moved to HSE06's gap, without excitons, local fields, phonons or spin–orbit coupling", "program": "dft", "known_error": "In our tests on 54 crystals with direct gaps over 1.2 eV, it missed the refractive index measured below the gap by 3% on average, while Abbe numbers were about a quarter too high, and absorption near the edge was often only half the measured."}, "notes": ["If p, d or f levels of Tl form a band edge, spin–orbit coupling mixes them, which can brighten a weak or forbidden transition, though not one that parity forbids, and can shrink the spread between polarisations.", "The onsets share the error of HSE06's gap. In our tests on 56 compounds of Tl, Pb or Bi, HSE06 without spin–orbit coupling missed the measured gap by 0.5 eV on average, and was usually too wide.", "The remaining notes are on the crystal's structure and ground state.", "The gap in r²SCAN+rVV10 is typically 20 to 30% too narrow, by our tests.", "With spin–orbit coupling a gap in r²SCAN+rVV10 is usually too narrow, so it needn't be nearer the real one than the gap without."], "caution": "Some of these results are doubtful; see the notes after them.", "structure": {"cell": {"a": 4.559, "c": 27.762}, "sites": [["Tl", "6c", 0, 0, 0.2069], ["Ba", "3a", 0, 0, 0], ["Se", "6c", 0, 0, 0.4024]], "relaxed_in": "r²SCAN+rVV10", "starting_structure": "a calculated one from the Alexandria database"}, "values": {"refractive_index_at_long_wavelengths": 2.79, "electronic_permittivity": 7.8, "refractive_index_at_589_nm": 3.18, "refractive_index_at_589_nm_by_polarisation": {"across c": 3.19, "along c": 3.16}, "birefringence_at_long_wavelengths": 0.056, "birefringence_at_589_nm": 0.027, "abbe_number": null, "onset_of_direct_absorption_at_1_per_μm_eV": 2.52, "onset_above_band_gap_eV": 0.48, "onset_of_direct_absorption_at_10_per_μm_eV": 2.99, "direct_absorption_at_589_nm_per_μm": 0, "efficiency_of_an_ideal_solar_cell_0.5_μm_thick_by_direct_absorption_percent": 12.2}, "ground_state": {"method": "r²SCAN+rVV10", "program": "dft", "energy_above_hull_meV_per_atom": 7, "magnetic_order": "none"}, "notes_on_the_results": {"notes": ["Every transition is moved up by 0.25 eV, which makes the least direct gap 2.12 eV, as in HSE06. The band gap in HSE06 is 2.04 eV, and without phonons nothing is absorbed between the two.", "The transition across r²SCAN+rVV10's least direct gap, at Γ, is weak: its Kane energy 2|p|²/m is 0.77 eV, as a mean over polarisations (0.00 across c and 2.3 along c). The first transition at that point whose mean Kane energy is 1 eV or more lies 1.21 eV higher.", "Direct absorption that is under 1 per μm, but can still matter in a thick piece, begins at the least direct gap of 2.12 eV.", "Some polarisation reaches 1 per μm at 2.31 eV, and at 2.54 eV all of them do, a spread of 0.23 eV. By axis, it is first reached at 2.54 eV across c and 2.31 eV along c.", "Up to 9 eV, the mean ε₂, smoothed by 0.1 eV, has peaks of 25 at 4.1 eV and 3.4 at 7.4 eV.", "The mean index rises by 0.5044 from 656 to 486 nm, for an Abbe number of 4.3, which doesn't count, since the crystal absorbs at or near those wavelengths.", "Sunlight (AM1.5G) offers 13.8 mA/cm² above the band gap of 2.04 eV, of which a film 500 nm thick on a mirror, with no reflection at its front, absorbs 7.7 by direct transitions. With only the radiative loss of a perfect absorber with that gap, a film's efficiency would be 12.2%.", "Spin–orbit coupling, which is left out, narrows the least direct gap by 0.30 eV, and may move the onsets by as much. The absorption at 589 nm could then be much stronger. A solar cell's efficiency could be far from this one.", "The remaining notes are on the crystal's structure and ground state.", "The crystal's strongest bonds, judged by their lengths, formed layers before its relaxation, and now form a three-dimensional network."]}, "run_times": {"this_property": ["HSE06 single point with band energies (5 atoms, 50 k-points, bands at 3 k-points): 21 s on 16 vCPUs (Intel Xeon).", "r²SCAN+rVV10 single point with independent-particle optics (5 atoms, 100 k-points, 69 bands, k·p interpolation between the k-points): 23 s on 4 vCPUs (AMD EPYC).", "r²SCAN+rVV10 single point with independent-particle optics (5 atoms, 100 k-points, 1 k-point for the optics, 16 empty bands): 14 s on 4 vCPUs (Intel Xeon).", "Together these used 8.1 vCPU-minutes."]}}